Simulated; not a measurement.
{"formula": "Ba4GaSbO8", "space_group": "Cmmm", "property": "Bader charges", "method": {"name": "r²SCAN, with Bader's analysis of the density", "program": "our DFT code", "known_error": "In our tests on over 100 crystals, our DFT code's and VASP's mean charges of an element differed by 0.01 e in the median, and by about 0.3 e at most, in perchlorates, where our DFT code's match a calculation with all the electrons."}, "notes": ["A Bader charge is not an oxidation state: in a salt it's usually smaller, and in an alloy it also counts how the atoms share the space.", "Our own script averages the atoms' charges, and gives any maximum of the density on a bond between two like atoms of a non-metal or metalloid to those atoms.", "The values leave out spin–orbit coupling.", "The remaining notes are on the crystal's structure and ground state.", "The gap in r²SCAN is typically 20 to 30% too narrow, by our tests."], "structure": {"cell": {"a": 5.8, "b": 13.136, "c": 5.794}, "sites": [["Ba", "4i", 0, 0.3535, 0], ["Ba", "4j", 0, 0.1435, 0.5], ["Ga", "2a", 0, 0, 0], ["Sb", "2c", 0.5, 0, 0.5], ["O", "4i", 0, 0.1468, 0], ["O", "4j", 0, 0.347, 0.5], ["O", "8o", 0.2566, 0, 0.2563]], "relaxed_in": "r²SCAN", "starting_structure": "a calculated one, made by putting other elements into a structure from the Materials Project or the Crystallography Open Database and relaxing it with the learned potential PET-OMat"}, "values": {"mean_charges_e": {"Ba": 1.55, "Ga": 1.95, "Sb": 2.98, "O": -1.39}, "mean_basin_volumes_Å3": {"Ba": 23.4, "Ga": 7.4, "Sb": 8.8, "O": 13.9}}, "ground_state": {"method": "r²SCAN", "program": "our DFT code", "energy_above_hull_meV_per_atom": 0, "magnetic_order": "none"}, "run_times": {"this_property": ["Our DFT code, r²SCAN single point with Bader charges (14 atoms, 200 k-points): 23 s on 4 vCPUs (AMD EPYC)."]}}